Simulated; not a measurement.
{"formula": "Na2HfSe3", "space_group": "C2/m", "property": "band gap", "method": {"name": "HSE06, without phonons or spin–orbit coupling, but for the values that name the coupling", "program": "dft", "known_error": "In our tests on 150 semiconductors to which it gave 1 to 4 eV, HSE06 missed the measured gap by 0.3 eV on average, and was up to about 1 eV too narrow in ionic ones."}, "notes": ["The change that spin–orbit coupling makes to the gap is from HSE06 made self-consistent with it.", "In our tests on 16 gaps under 4 eV, HSE06 with the coupling was 0.2 eV narrower than measured on average, and it can be 1 eV narrower in an ionic crystal.", "Coordinates of k are in the reciprocal axes of the conventional cell."], "values": {"band_gap_eV": 2.42, "gap_type": "indirect", "valence_top_at": "Γ", "conduction_bottom_at": "zone-boundary point k = (0, 1, 0)", "least_direct_gap_eV": 2.6, "least_direct_gap_at": "zone-boundary point k = (0, 1, 0)", "band_gap_with_spin_orbit_eV": 2.27, "least_direct_gap_with_spin_orbit_eV": 2.55}, "structure": {"cell": {"a": 6.916, "b": 11.997, "c": 7.242, "beta": 108.82}, "sites": [["Na", "2a", 0, 0, 0], ["Na", "2d", 0, 0.5, 0.5], ["Na", "4g", 0, 0.343, 0], ["Hf", "4h", 0, 0.1686, 0.5], ["Se", "4i", 0.2134, 0, 0.7215], ["Se", "8j", 0.2437, 0.1809, 0.2765]], "relaxed_in": "r²SCAN", "starting_structure": "a calculated one, made by putting other elements into a structure from the Materials Project or the Crystallography Open Database and relaxing it with the learned potential PET-OMat"}, "ground_state": {"method": "r²SCAN", "program": "dft", "energy_above_hull_meV_per_atom": 0, "band_gap_eV": 1.99, "band_gap_with_spin_orbit_eV": 1.85, "magnetic_order": "none"}, "run_times": {"this_property": ["HSE06 single point with band energies, 2 runs (12 atoms): 17 s (18 k-points, bands at 1 k-point) and 29 s (36 k-points, bands at 5 k-points) on 16 vCPUs.", "HSE06+SOC single point with band energies (12 atoms, 18 k-points, bands at 1 k-point): 40 s on 32 vCPUs (AMD EPYC).", "Together these used 34 vCPU-minutes."]}}